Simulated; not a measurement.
{"formula": "Mg2GeO4", "space_group": "Pnma", "property": "core-level shift in X-ray photoemission", "of": {"line": "O 1s", "reference": "IrO₂, in space group 136"}, "method": {"name": "r²SCAN without spin–orbit coupling, with a core electron taken out of one atom in a supercell of 112 atoms, and the valence electrons relaxed (ΔSCF). Our own script subtracts the reference crystal's result", "program": "VASP 6.6.1, with our DFT code and pydefect 0.10.1 for a charged supercell's images", "known_error": "In our tests on 16 lines of oxides with a gap, 11 shifts were 0.4 to 1.5 eV above the measured ones, by 1.1 on average, and the others, which were Ti's and those of the narrow-gap Bi₂O₂Se, were up to 0.8 below them."}, "notes": ["The hole leaves the supercell charged. The screening part includes a correction of +0.65 eV for its periodic images, with the electrons' permittivity of 2.9 to 3.1 that our DFT code gives in r²SCAN.", "Counted from the valence band's top, as the known error's measurements of such crystals are too, a shift tells as much of that top as of the atom's charge. Counted from the Fermi level, as most spectra are, the line would lie higher by up to that top's real distance from the conduction band. The top is r²SCAN's, whose error differs between kinds of state, so a small shift between two crystals with unlike tops may be the functional's.", "The sites of O are numbered as the structure lists them, and a value without a site is the mean over its atoms.", "A positive shift is a higher binding energy than the reference's. The initial-state part is from the level's depth in the ground state, and the screening part is positive where the hole is screened less well than in the reference. Satellites, vibrations and surfaces are left out.", "The level's depth is from the crystal's own cell, and the screening part from two runs of the supercell with the same settings, with the hole and without. There the hole's atom is a species of its own, and the others may have softer PAW files.", "The reference was calculated at its measured structure.", "The remaining notes are on the crystal's structure and ground state.", "A real form can lie above another if it is made at high pressure or temperature. DFT can also misrank two forms, as r²SCAN puts rutile above anatase, and hcp Co above bcc.", "The gap in r²SCAN is typically 20 to 30% too narrow, by our tests."], "values": {"binding_energy_from_the_valence_band_top_eV": 528.52, "binding_energy_shift_eV": -1.48, "initial_state_part_eV": -3.86, "screening_part_eV": 2.39, "binding_energy_from_the_valence_band_top_by_site_eV": {"O1": 528.43, "O2": 528.91, "O3": 528.37}, "binding_energy_shift_by_site_eV": {"O1": -1.57, "O2": -1.09, "O3": -1.63}, "initial_state_part_by_site_eV": {"O1": -3.97, "O2": -3.51, "O3": -3.98}, "screening_part_by_site_eV": {"O1": 2.41, "O2": 2.43, "O3": 2.36}, "counted_from": "the valence band's top", "reference_counted_from": "the Fermi level"}, "structure": {"cell": {"a": 10.292, "b": 6.023, "c": 4.913}, "sites": [["Mg", "4a", 0, 0, 0], ["Mg", "4c", 0.2243, 0.25, 0.4928], ["Ge", "4c", 0.4053, 0.25, 0.9356], ["O", "4c", 0.06, 0.25, 0.7292], ["O", "4c", 0.4082, 0.25, 0.2883], ["O", "8d", 0.1647, 0.521, 0.2661]], "relaxed_in": "r²SCAN", "starting_structure": "a calculated one from the Materials Project"}, "ground_state": {"method": "r²SCAN", "program": "our DFT code", "energy_above_hull_meV_per_atom": 18, "magnetic_order": "none"}, "notes_on_the_results": {"notes": ["The remaining notes are on the crystal's structure and ground state.", "The crystal lies 18 meV per atom above another structure of this formula, a measured one (COD 9010486) in space group Fd-3m."]}, "run_times": {"this_property": ["Our DFT code, r²SCAN DFPT permittivity and Born charges with their ground state (28 atoms, 36 k-points, further k-points of its own for the field's response): 15 s on 16 vCPUs (AMD EPYC).", "pydefect, image-charge correction: 2 s on 4 vCPUs (AMD EPYC).", "Its runs, timed or not, include those on its reference."]}}